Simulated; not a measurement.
{"formula": "Y4GeBi2Se", "space_group": "P2/m", "property": "plasma frequency and Fermi velocity", "method": {"name": "r²SCAN+rVV10", "program": "The DFT code and BoltzTraP2 26.3.1", "known_error": "In our tests on 28 metals, its plasma frequencies missed the measured ones by 13% in the median and were mostly too high, most of all in the magnets Fe and FeSn, at 1.7 and 2.6 times the measured."}, "notes": ["BoltzTraP2 interpolated the bands from 708 irreducible k-points. The sums over the Fermi surface are at 300 K, without spin–orbit coupling. The plasma frequency is Drude's, unscreened. All electrons are taken to have one mean free path λ, which isn't calculated. Correlations that make electrons heavier are left out."], "structure": {"cell": {"a": 7.381, "b": 4.275, "c": 7.46, "beta": 109.18}, "sites": [["Y", "2m", 0.2463, 0, 0.7671], ["Y", "2n", 0.2372, 0.5, 0.2286], ["Ge", "1a", 0, 0, 0], ["Bi", "1f", 0, 0.5, 0.5], ["Bi", "1g", 0.5, 0, 0.5], ["Se", "1e", 0.5, 0.5, 0]], "relaxed_in": "r²SCAN+rVV10", "starting_structure": "a calculated one from the Alexandria database"}, "values": {"plasma_frequency_eV": 2.0, "rms_fermi_velocity_1e5_m_per_s": 5.47, "resistivity_times_mean_free_path_1e-16_ohm_m2": 70.8, "lowest_plasma_frequency_eV": 1.81, "highest_plasma_frequency_eV": 2.27, "resistivity_times_mean_free_path_along_best_axis_1e-16_ohm_m2": 59.9, "resistivity_times_mean_free_path_along_worst_axis_1e-16_ohm_m2": 81.5}, "ground_state": {"method": "r²SCAN+rVV10", "program": "dft", "energy_above_hull_meV_per_atom": 43, "magnetic_order": "none"}, "notes_on_the_results": {"notes": ["The plasma frequency is 2.27 eV at 4° from [10−1], 1.88 along b and 1.81 at 3° from [101], with a root mean square of 2.00. On their own k-mesh, these sums have 0.14 states per eV and atom at the Fermi level.", "The resistivity times λ is 59.9 × 10⁻¹⁶ Ω m² at 4° from [10−1], 74.7 along b and 81.5 at 3° from [101], with a harmonic mean of 70.8."]}, "run_times": {"this_property": ["r²SCAN+rVV10 single point with band energies, 5 runs (8 atoms, 224 k-points): from 8 s (bands at 100 k-points) to 19 s (bands at 708 k-points) on 16 vCPUs (AMD EPYC), summing to 70 s.", "BoltzTraP2, band interpolation and Boltzmann transport, 3 runs (8 atoms, 5 bands): from 4 s (100 irreducible k-points) to 5 s (708 irreducible k-points) on 4 vCPUs (AMD EPYC), summing to 13 s.", "Together these used 20 vCPU-minutes."]}}